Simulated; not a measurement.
{"formula": "Rb2LiYbF6", "space_group": "Fm-3m", "property": "magnetic ordering temperature, exchange couplings and magnons", "method": {"name": "r²SCAN fit to collinear orders' energies, with a classical Monte Carlo", "program": "The DFT code and UppASD 6.0.2", "known_error": "Our tests had too few crystals with such spins to give its error."}, "notes": ["These values belong to the calculated collinear order, which may well not be the real one, and another order would have others.", "The couplings are from the energies of collinear orders, with the relaxed crystal held. 10 runs were made, in cells of up to 40 atoms. The k-meshes have 16 to 36 points. The order's distortion, which is averaged out of the structure, is left out of these runs too. It lowers the calculated order, so the model can understate that order's stability and its ordering temperature.", "The Curie–Weiss temperature is much rougher than an ordering temperature, and can have the wrong sign where couplings compete.", "With the same couplings, quantum spins S would have mean-field and Curie–Weiss temperatures (S + 1)/S times as large as these classical ones.", "The remaining notes are on the crystal's structure and ground state.", "r²SCAN binds trivalent Yb too weakly, by about 0.6 eV for each Yb atom beyond its usual error, and divalent YbCl₂ by 0.4, in our tests against measurement. It also puts Yb's filled 4f levels too high, which narrows the gap of a compound of divalent Yb or closes it.", "Beside the open 4f shell of trivalent Ce, Eu or Yb, the gap in r²SCAN usually opens at the 4f levels, and was 4 to 8 times too narrow in our tests on five oxides.", "With spin–orbit coupling a gap in r²SCAN is usually too narrow, so it needn't be nearer the real one than the gap without.", "r²SCAN can choose the wrong magnetic order, or give one to a crystal that really has none."], "caution": "Some of these results are doubtful; see the notes after them.", "values": {"curie_temperature_K": null}, "structure": {"cell": {"a": 8.477}, "sites": [["Rb", "8c", 0.25, 0.25, 0.25], ["Li", "4a", 0, 0, 0], ["Yb", "4b", 0.5, 0.5, 0.5], ["F", "24e", 0.2479, 0, 0]], "relaxed_in": "r²SCAN", "starting_structure": "a guess, made by putting other elements into another crystal's structure, and relaxing or resizing it with learned potentials"}, "ground_state": {"method": "r²SCAN", "program": "dft", "energy_above_hull_meV_per_atom": 2, "magnetic_order": "ferromagnetic", "kind_of_order_is_decided_in_this_method": false}, "notes_on_the_results": {"notes": ["Those differ slightly, which adds to the error of any difference between the runs, and can by itself fail a check.", "The fit is too poor for any of the figures below to be given as a value. Such a misfit comes from couplings of more than two spins, from orbitals that are filled differently in different orders, or from longer couplings than could be fitted.", "They are fitted to E = −Σ J e·e over pairs of unit vectors, so a positive J favours parallel spins. There are 2 couplings, out to 8.5 Å, which take in those of longer bonds. Of the couplings, 1 is too small to tell from none, and taken as none. The fit misses the energies by 23 meV per spin, where those energies span 76 meV per spin. The spins are Yb 1.0 μB, by the orders' net moments. Spin–orbit coupling is left out, and the functional describes the f moments of Yb badly, so what follows may be far from the truth.", "The chief couplings in meV, each with the first atom's number of such neighbours: Yb–Yb +2.67 (12 at 5.99 Å).", "All of one atom's couplings add up to: Yb +32.0 meV.", "In the model this order is stable against every small turn, so no spiral, canting or other order lies lower.", "In a classical Monte Carlo (UppASD) it orders at 99 K, against 124 K in mean field. The Curie–Weiss temperature is +124 K for these classical spins.", "Magnons, by UppASD's linear spin-wave theory without anisotropy: their band is 85 meV wide, and the stiffness D of ħω = Dq² is 383 meV Å². That is an exchange stiffness A of 1.0 pJ/m.", "The remaining notes are on the crystal's structure and ground state.", "The magnetic order is undecided, since the lowest states are too close to rank with confidence.", "A distortion to a lower symmetry strains the crystal by up to 0.4%, which is averaged out in the structure that is given."]}, "run_times": {"this_property": ["r²SCAN single point, 6 runs (spin-polarised): from 33 s (20 atoms, 36 k-points) to 1.7 min (40 atoms, 16 k-points) on 4 vCPUs (Intel Xeon), summing to 6.0 min.", "r²SCAN single point (40 atoms, 16 k-points, spin-polarised): 47 s on 16 vCPUs (Intel Xeon).", "r²SCAN single point, 3 runs (40 atoms, 16 k-points, spin-polarised): 11 to 27 s each on 16 vCPUs, summing to 53 s.", "UppASD, classical Heisenberg Monte Carlo temperature scan with the model's ground state and spin waves (1 spin and 6 couplings per cell, supercells of some thousands of spins): 14 s on 16 vCPUs (Intel Xeon).", "Together these used 54 vCPU-minutes."]}}